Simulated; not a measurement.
{"subject": "Segregation of Cu in place of Ti to the Σ5 (310)[001] symmetric tilt boundary of TiN (rock salt)", "series": ["Guests in place of Ti at the Σ5 (310)[001] symmetric tilt boundary of TiN (rock salt), in which the guest changes", "Cu in place of Ti at the grain boundaries of TiN (rock salt), in which the boundary changes"], "method": "Plane-wave PAW r²SCAN, at a cutoff of 510 eV, with no spin–orbit coupling, zero-point energy or entropy. The periodic cell has 152 sites and one guest for every 0.57 nm² of the boundary, 7.9 Å from its images. Its size is fixed, and its second boundary, whose atoms are held, is 13.4 Å away. The learned potential PET-MAD proposed forms at the boundary from 42 starts. r²SCAN relaxed 5 of those forms, mostly the likeliest to be lowest. The perfect crystal, in a cell of 128 sites, was searched likewise. Throughout, the perfect crystal included, the guest replaces one Ti atom. It may prefer another sort of site, which isn't compared here. A guest beside a vacancy wasn't tried, and a large one may lie lower there. Relaxations ran to 0.015 eV/Å, looser than the program's default, on 6 k-points with a Gaussian smearing of 0.25 eV. Each energy is a single point on 36 k-points, at a smearing of 0.15 eV, with a search for lower electronic states, extrapolated to no smearing. In those the program solves a few k-points and interpolates to the rest, which isn't its default, and the search's trials take a coarser mesh. The other cells' meshes are about as dense. The other methods are such single points on r²SCAN's lowest structures, scaled to their own volume of TiN: PBEsol (480 eV, lengths × 0.9931) and RPBE (480 eV, lengths × 1.01). Neighbours are an element's atoms up to 1.25 times as far as its nearest. A segregation energy is a form's energy less that of the guest's lowest form in the perfect crystal, so a negative one means that the boundary binds it. Whether the guest would dissolve or precipitate isn't tested.", "known_errors": "In our tests on 6 cases in conducting compounds, twice the area moved the lowest segregation energy by 0.03 eV on average (3% of the mean size, and at most 0.05 eV), and the change in the work of separation by 0.02 eV on average (2% of the mean size, and at most 0.03 eV). Harder searches on other potentials found a form over 0.05 eV lower, in the bulk or at the boundary, in 1 of 20 random cases, and on the faces in 1 of 20. The wider cells were of NiAl, RuAl and TiN, the searches were in those, ZrN and TaN, and neither had a silicide or an antisite.", "lab_check": "Too few measurements could be compared to pass or fail our segregation energies in conducting compounds. Against the only one, a loosely measured free energy in NiAl, r²SCAN bound the guest too strongly, by 438% of the measured size.", "clean_boundary": {"method": "r²SCAN", "crystal": "rock salt", "sigma": 5, "disorientation_deg": 36.87, "energy_J_m2": 1.994, "excess_volume_A": 0.64, "work_of_separation_J_m2": 2.0, "roomiest_hole_radius_A": 2.1, "roomiest_hole_radius_in_the_bulk_A": 1.83, "repeat_in_coincidence_cells": 1, "found_by": "A search of 609 trials on interatomic potentials, ranked by the learned PET-MAD, varied the grains' slide, the boundary's number of atoms and its repeat, at the crystal's composition. r²SCAN relaxed the lowest candidates, and this is the lowest of those that ended soundly, or the simplest that ties with it. Another form lies within 3% of its energy."}, "in_the_perfect_crystal": [{"form": "in place of Ti", "r²SCAN": {"site_without_the_guest": {"neighbours": "6 N at a mean 2.12 Å", "Voronoi_volume_A3": 9.5}, "guest_to_neighbours_A": {"N": [2.17, 2.18, 2.18, 2.18, 2.19, 2.19], "Ti": [2.95, 2.95, 2.96, 2.96, 2.96, 2.96, 2.97, 2.97, 2.97, 2.97, 2.97, 2.97]}, "guest_Voronoi_volume_A3": 10.3, "largest_move_of_the_host_A": 0.07, "guest_Bader_charge_e": 0.77}}], "at_the_boundary": [{"form": "in place of Ti, 0.7 Å from the plane (the roomiest site)", "such_places_per_nm2": 7.06, "r²SCAN": {"site_without_the_guest": {"neighbours": "5 N at a mean 2.13 Å", "Voronoi_volume_A3": 11.5}, "guest_to_neighbours_A": {"N": [2.07, 2.17, 2.17, 2.18, 2.56], "Ti": [2.82, 2.83, 2.95, 2.95, 2.97, 2.97, 2.98, 2.98, 3.26, 3.41]}, "guest_Voronoi_volume_A3": 12.4, "largest_move_of_the_host_A": 0.2, "guest_Bader_charge_e": 0.61, "segregation_energy_eV": -0.92}}, {"form": "in place of Ti, 2.1 Å from the plane", "such_places_per_nm2": 7.06, "r²SCAN": {"site_without_the_guest": {"neighbours": "5 N at a mean 2.08 Å", "Voronoi_volume_A3": 10.8}, "guest_to_neighbours_A": {"N": [2.11, 2.14, 2.17, 2.17, 2.23], "Ti": [2.74, 2.89, 2.92, 2.92, 2.93, 2.93, 2.95, 2.95, 2.97, 3.0]}, "guest_Voronoi_volume_A3": 11.6, "largest_move_of_the_host_A": 0.12, "guest_Bader_charge_e": 0.62, "segregation_energy_eV": -0.72}}, {"form": "in place of Ti, 0.1 Å from the plane", "such_places_per_nm2": 7.06, "r²SCAN": {"site_without_the_guest": {"neighbours": "6 N at a mean 2.16 Å", "Voronoi_volume_A3": 10.3}, "guest_off_that_site_A": 1.02, "guest_to_neighbours_A": {"N": [1.94, 1.96]}, "guest_Voronoi_volume_A3": 12.3, "largest_move_of_the_host_A": 0.16, "guest_Bader_charge_e": 0.58, "segregation_energy_eV": -0.31}}, {"form": "in place of Ti, 3.3 Å from the plane", "such_places_per_nm2": 7.06, "r²SCAN": {"site_without_the_guest": {"neighbours": "6 N at a mean 2.15 Å and 12 Ti at a mean 3.02 Å", "Voronoi_volume_A3": 9.8}, "guest_to_neighbours_A": {"N": [2.09, 2.15, 2.18, 2.18, 2.3, 2.59], "Ti": [2.81, 2.85, 2.93, 2.93, 2.93, 2.94, 2.95, 3.02, 3.03, 3.04, 3.33, 3.33]}, "guest_Voronoi_volume_A3": 10.9, "largest_move_of_the_host_A": 0.25, "guest_Bader_charge_e": 0.72, "segregation_energy_eV": -0.16}}, {"form": "in place of Ti, 1.7 Å from the plane (the tightest site)", "such_places_per_nm2": 7.06, "r²SCAN": {"site_without_the_guest": {"neighbours": "6 N at a mean 2.11 Å", "Voronoi_volume_A3": 9.4}, "guest_off_that_site_A": 1.04, "guest_to_neighbours_A": {"N": [1.83, 1.84]}, "guest_Voronoi_volume_A3": 11.7, "largest_move_of_the_host_A": 0.28, "guest_Bader_charge_e": 0.52, "segregation_energy_eV": -0.11}}], "lowest_form": {"segregation_energy_eV": {"r²SCAN": -0.92, "PBEsol": -0.91, "RPBE": -0.95}, "agreement": "The methods agree on the sign. In r²SCAN, PBEsol and RPBE the boundary binds the guest. They span 0.04 eV, or 4% of the largest."}, "cohesion": {"method": "The cell is parted at the weakest cut that was found for the clean boundary (others may be as weak) by 13 Å of vacuum, with a dipole correction, and relaxed. The change in the work of separation is the guest's energy on the faces less that in its lowest form at the boundary (Rice and Wang's measure), so a positive one strengthens it and a negative one embrittles it. This is ideal brittle parting, with no plasticity, and it matters only as far as the guest gathers there. r²SCAN relaxed 3 of the potential's forms on the faces.", "lab_check": "Too few measurements could be compared to pass or fail our changes to cohesion in conducting compounds. r²SCAN had the right sign for 0 of 2 guests that mechanical tests find to strengthen NiAl's boundaries, or for 2 of 2 with the guest left where the cut finds it. No other compound was checked.", "with_the_guest_in_its_lowest_form_on_or_just_under_either_face": {"form": "in place of Ti, in the outermost plane of a face that ends in N and Ti", "r²SCAN": {"site_without_the_guest": {"neighbours": "4 N at a mean 2.03 Å"}, "guest_to_neighbours_A": {"N": [2.01, 2.08, 2.13, 2.41], "Ti": [2.72, 2.74, 2.8, 2.93, 2.94, 3.27]}, "largest_move_of_the_host_A": 0.15, "guest_Bader_charge_e": 0.65, "change_in_work_function_eV": 0.48, "segregation_energy_eV": -1.25}, "change_in_work_of_separation_eV_per_guest": {"r²SCAN": -0.33, "PBEsol": -0.41, "RPBE": -0.32}, "at_this_coverage": {"r²SCAN": {"J_m2": -0.09, "percent_of_the_clean_work": -4.7}}, "agreement": "The methods agree on the sign. In r²SCAN, PBEsol and RPBE it lowers the work of separation of the boundary. They span 0.09 eV, or 22% of the largest."}, "with_the_guest_left_where_that_cut_finds_it": "the same form"}, "structure": {"about": "The lowest form at the boundary, relaxed in r²SCAN, in Å, from the guest outwards. The boundary is normal to z.", "cell": [[4.232, 6.692, 0.0], [-4.232, 6.692, 0.0], [0.0, 0.0, 26.702]], "atoms": "Cu 0.00 0.00 0.00; N 0.00 2.01 -0.46; N 2.15 -0.24 0.03; N -2.15 -0.24 0.03; N 0.00 -0.91 -1.98; N 0.00 -1.67 1.94; Ti 0.00 0.22 2.81; Ti 0.00 1.09 -2.61; Ti 2.08 2.05 -0.45; Ti -2.08 2.05 -0.45; Ti 2.09 -1.39 1.59; Ti -2.09 -1.38 1.59; Ti 2.11 -0.90 -1.90; Ti -2.12 -0.90 -1.90; Ti 0.00 -2.89 -1.50; Ti 0.00 3.13 1.37; N 2.10 0.28 2.77; N -2.10 0.28 2.77; N 2.11 1.13 -2.60; N -2.11 1.13 -2.60; N 2.11 -2.89 -1.42; N -2.11 -2.89 -1.42; Ti 0.00 -3.67 1.40; N 2.12 3.07 1.33; N -2.12 3.07 1.33; N 0.00 2.32 3.25; Ti 0.00 3.81 -1.51; Ti 0.00 -1.53 -4.02; Ti 2.10 2.32 3.25; Ti -2.10 2.32 3.25; N 0.00 3.11 -3.34; Ti 0.00 -2.40 4.00; N 0.00 0.44 -4.64; N 0.00 -0.37 4.69; N 2.11 -1.56 -3.99; N -2.11 -1.56 -3.99; N 0.00 -4.79 -0.52; N 0.00 -3.58 -3.34; Ti 2.11 3.10 -3.39; Ti -2.12 3.10 -3.39; N 2.12 -2.38 4.00; N -2.12 -2.38 4.00; Ti 2.11 0.42 -4.67; Ti -2.12 0.42 -4.67; Ti 2.12 -0.40 4.72; Ti -2.13 -0.41 4.72; N 0.00 5.12 1.83; N 0.00 -4.39 3.29; Ti 0.00 1.69 5.30; Ti 0.00 2.44 -5.30; Ti 0.00 4.31 4.00; N 2.11 1.65 5.33; N -2.11 1.65 5.33; N 0.00 5.83 -1.91; Ti 0.00 -5.57 -2.60; N 2.11 2.43 -5.35; N -2.12 2.43 -5.35; N 0.00 -2.26 -6.02; Ti 0.00 5.17 -3.97; Ti 0.00 6.63 -0.02; Ti 0.00 -0.26 -6.68; N 0.00 -3.03 6.02; Ti 0.00 -1.01 6.66; Ti 2.12 -2.25 -6.00; Ti -2.12 -2.25 -6.00; Ti 0.00 -4.26 -5.31; N 2.12 -0.24 -6.64; N -2.12 -0.24 -6.64; Ti 0.00 -6.44 2.81; N 0.00 3.66 6.01; Ti 2.11 -3.05 6.05; Ti -2.11 -3.05 6.05; N 2.11 -1.03 6.70; N -2.12 -1.03 6.70; Ti 0.00 -5.01 5.31; N 0.00 0.99 7.35; N 0.00 4.44 -6.00; N 0.00 1.74 -7.35; Ti 2.11 0.98 7.36; Ti -2.11 0.98 7.36; N 0.00 -6.25 -4.65; Ti 2.11 1.77 -7.32; Ti -2.12 1.77 -7.32; N 0.00 6.33 4.70; Ti 0.00 -2.98 -8.03; Ti 0.00 2.99 8.03; N 0.00 -0.93 -8.65; Ti 0.00 5.68 6.67; N 2.12 -2.95 -8.02; N -2.12 -2.95 -8.02; N 2.11 3.01 8.01; N -2.12 3.01 8.01; Ti 0.00 3.71 -8.03; Ti 0.00 -3.70 8.04; N 0.00 -4.95 -7.35; N 0.00 -1.69 8.70; Ti 2.12 -0.91 -8.62; Ti -2.12 -0.91 -8.62; Ti 2.11 -1.66 8.68; Ti -2.12 -1.66 8.68; Ti 0.00 6.43 -6.69; N 0.00 -5.70 7.35; Ti 0.00 0.29 9.39; Ti 0.00 1.07 -9.38; N 2.11 0.32 9.38; N -2.12 0.32 9.38; N 2.11 1.06 -9.38; N -2.12 1.06 -9.38; N 0.00 5.00 8.71; N 0.00 2.35 10.01; N 0.00 5.76 -8.65; Ti 2.12 2.37 9.98; Ti -2.12 2.37 9.98; N 0.00 3.06 -10.09; Ti 0.00 -1.58 -10.52; N 0.00 -3.63 -10.09; Ti 2.11 3.07 -10.10; Ti -2.12 3.07 -10.10; N 2.11 -1.61 -10.56; N -2.12 -1.61 -10.56; N 0.00 -4.34 10.01; Ti 0.00 -5.63 -9.38; Ti 0.00 -2.33 10.74; N 2.11 -2.34 10.75; N -2.12 -2.34 10.75; Ti 0.00 -6.40 9.39; N 0.00 -0.32 11.44; N 0.00 0.26 -11.49; Ti 0.00 4.36 10.74; Ti 2.12 -0.30 11.45; Ti -2.12 -0.30 11.45; Ti 0.00 5.12 -10.52; Ti 2.11 0.13 -11.62; Ti -2.12 0.13 -11.62; Ti 0.00 1.74 11.88; Ti 0.00 2.29 -11.99; N 2.11 1.70 11.92; N -2.12 1.70 11.92; N 2.11 2.33 -12.03; N -2.12 2.34 -12.03; Ti 0.00 -4.40 -11.99; Ti 0.00 -4.95 11.88; N 0.00 6.37 11.44; N 0.00 -6.43 -11.49; N 0.00 -3.08 12.85; N 0.00 3.61 12.85; Ti 0.00 -1.06 13.34; Ti 2.11 -3.22 12.97; Ti -2.12 -3.21 12.97; N 2.11 -1.01 -13.32; N -2.12 -1.01 -13.32; Ti 0.00 5.63 13.34"}, "run_times": ["relaxations with the learned potential PET-MAD, which propose the guest's sites, 3 runs (128 to 152 atoms): 106 to 192 s each on 16 vCPUs (AMD EPYC).", "r²SCAN relaxation, 14 runs (128 to 152 atoms): 115 to 1,193 s each on 8 vCPUs (AMD EPYC, Intel Xeon).", "r²SCAN single point, with a search for lower electronic states, in the DFT code, 2 runs (128 to 152 atoms): 31 to 44 s each on one H200.", "r²SCAN single point, with a search for lower electronic states, in the DFT code, 7 runs (128 to 152 atoms): 282 to 3,246 s each on 16 vCPUs (AMD EPYC, Intel Xeon).", "PBEsol stresses of the perfect crystal, for its lattice, in the DFT code (2 atoms): 5 s on 16 vCPUs (AMD EPYC).", "PBEsol single point, with a search for lower electronic states, in the DFT code, 4 runs (128 to 152 atoms): 329 to 640 s each on 16 vCPUs (AMD EPYC, Intel Xeon).", "PBEsol single point, with a search for lower electronic states, in the DFT code, 2 runs (128 to 152 atoms): 23 to 26 s each on one H200.", "RPBE stresses of the perfect crystal, for its lattice, in the DFT code (2 atoms): 5 s on 16 vCPUs (AMD EPYC).", "RPBE single point, with a search for lower electronic states, in the DFT code, 4 runs (128 to 152 atoms): 450 to 1,912 s each on 16 vCPUs (AMD EPYC, Intel Xeon).", "RPBE single point, with a search for lower electronic states, in the DFT code, 2 runs (128 to 152 atoms): 20 to 25 s each on one H200.", "r²SCAN single point, with a search for lower electronic states, in the DFT code, 2 runs (152 atoms): 57 to 58 s each on one H100."]}